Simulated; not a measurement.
{"formula": "Ca2ZnSi2O7", "space_group": "P-42_1m", "property": "shifts of the vibrations at Γ with pressure", "method": {"name": "harmonic modes at Γ, from force constants by perturbation theory in r²SCAN, in cells with 2% less and more volume, with the shape and atoms relaxed", "program": "The DFT code, with our own scripts for the modes and their slopes", "known_error": "In our tests on 14 insulators without moments, half of 62 measured slopes, all under 10 cm⁻¹ per GPa, were met within 0.4, and nine in ten within 1.1."}, "notes": ["A Grüneisen parameter is −d ln ν/d ln V, and a slope is that times the frequency over the bulk modulus, both at zero pressure and 0 K.", "In our tests, two codes' Grüneisen parameters differed by up to 0.15 for lines above 170 cm⁻¹, and mostly by up to 0.4 for those from 90 to 150, and none under 90 was compared. For a line near 90 cm⁻¹ that pressure softens fast, they were −5.9 and −4.4.", "Polar modes are taken at their transverse frequencies.", "The remaining notes are on the crystal's structure and ground state.", "The gap in r²SCAN is typically 20 to 30% too narrow, by our tests."], "caution": "Some of these results are doubtful; see the notes after them.", "structure": {"cell": {"a": 7.81, "c": 4.992}, "sites": [["Ca", "4e", 0.1681, 0.6681, 0.4967], ["Zn", "2a", 0, 0, 0], ["Si", "4e", 0.359, 0.859, 0.066], ["O", "2c", 0, 0.5, 0.8167], ["O", "4e", 0.3584, 0.8584, 0.746], ["O", "8f", 0.0823, 0.1852, 0.7796]], "relaxed_in": "r²SCAN", "starting_structure": "a measured one from the Crystallography Open Database"}, "values": {"highest_mode_slope_cm-1_per_GPa": 7.1, "highest_mode_gruneisen_parameter": 0.69, "least_gruneisen_parameter_of_modes_from_50_cm-1": 0.28, "modes": [{"frequency_cm-1": 54, "symmetry": "A2", "allowed_in": "neither Raman nor infrared", "gruneisen_parameter": 19.1, "slope_cm-1_per_GPa": 10.3, "kinetic_energy_and_motion": "Ca 48%, O 48%"}, {"frequency_cm-1": 69, "symmetry": "E", "allowed_in": "Raman and infrared", "gruneisen_parameter": 4.5, "slope_cm-1_per_GPa": 3.1, "kinetic_energy_and_motion": "O 51%, Ca 24%, Zn 17%"}, {"frequency_cm-1": 81, "symmetry": "B1", "allowed_in": "Raman", "gruneisen_parameter": 4.6, "slope_cm-1_per_GPa": 3.8, "kinetic_energy_and_motion": "Ca 77%, Zn 16%"}, {"frequency_cm-1": 124, "symmetry": "E", "allowed_in": "Raman and infrared", "gruneisen_parameter": 2.9, "slope_cm-1_per_GPa": 3.6, "kinetic_energy_and_motion": "Ca 45%, O 32%, Zn 16%"}, {"frequency_cm-1": 130, "symmetry": "A1", "allowed_in": "Raman", "gruneisen_parameter": 4.3, "slope_cm-1_per_GPa": 5.6, "kinetic_energy_and_motion": "Ca 93%"}, {"frequency_cm-1": 132, "symmetry": "B1", "allowed_in": "Raman", "gruneisen_parameter": 1.6, "slope_cm-1_per_GPa": 2.0, "kinetic_energy_and_motion": "Zn 55%, O 22%"}, {"frequency_cm-1": 140, "symmetry": "E", "allowed_in": "Raman and infrared", "gruneisen_parameter": 0.9, "slope_cm-1_per_GPa": 1.2, "kinetic_energy_and_motion": "O 40%, Zn 28%, Ca 21%"}, {"frequency_cm-1": 159, "symmetry": "E", "allowed_in": "Raman and infrared", "gruneisen_parameter": 2.4, "slope_cm-1_per_GPa": 3.8, "kinetic_energy_and_motion": "Ca 65%, Zn 17%"}, {"frequency_cm-1": 162, "symmetry": "E", "allowed_in": "Raman and infrared", "gruneisen_parameter": 0.8, "slope_cm-1_per_GPa": 1.3, "kinetic_energy_and_motion": "O 57%, Ca 24%"}, {"frequency_cm-1": 162, "symmetry": "B1", "allowed_in": "Raman", "gruneisen_parameter": 0.8, "slope_cm-1_per_GPa": 1.3, "kinetic_energy_and_motion": "O 66%"}, {"frequency_cm-1": 168, "symmetry": "B2", "allowed_in": "Raman and infrared", "gruneisen_parameter": 1.0, "slope_cm-1_per_GPa": 1.7, "kinetic_energy_and_motion": "Zn 49%, Ca 29%, O 18%"}, {"frequency_cm-1": 195, "symmetry": "B2", "allowed_in": "Raman and infrared", "gruneisen_parameter": 1.66, "slope_cm-1_per_GPa": 3.2, "kinetic_energy_and_motion": "Ca 38%, O 32%, Zn 19%"}, {"frequency_cm-1": 196, "symmetry": "A1", "allowed_in": "Raman", "gruneisen_parameter": 0.87, "slope_cm-1_per_GPa": 1.7, "kinetic_energy_and_motion": "O 62%, Si 27%; shifts Si₂O₇ groups"}, {"frequency_cm-1": 200, "symmetry": "E", "allowed_in": "Raman and infrared", "gruneisen_parameter": 1.07, "slope_cm-1_per_GPa": 2.1, "kinetic_energy_and_motion": "O 60%, Zn 18%, Si 16%"}, {"frequency_cm-1": 212, "symmetry": "A2", "allowed_in": "neither Raman nor infrared", "gruneisen_parameter": 0.44, "slope_cm-1_per_GPa": 0.9, "kinetic_energy_and_motion": "Ca 47%, O 38%, Si 16%"}, {"frequency_cm-1": 219, "symmetry": "A1", "allowed_in": "Raman", "gruneisen_parameter": 1.27, "slope_cm-1_per_GPa": 2.8, "kinetic_energy_and_motion": "O 43%, Ca 37%, Si 20%"}, {"frequency_cm-1": 248, "symmetry": "A2", "allowed_in": "neither Raman nor infrared", "gruneisen_parameter": 0.87, "slope_cm-1_per_GPa": 2.2, "kinetic_energy_and_motion": "O 95%; bends Si₂O₇ groups"}, {"frequency_cm-1": 253, "symmetry": "B1", "allowed_in": "Raman", "gruneisen_parameter": 0.9, "slope_cm-1_per_GPa": 2.3, "kinetic_energy_and_motion": "O 99%; bends Si₂O₇ groups"}, {"frequency_cm-1": 258, "symmetry": "E", "allowed_in": "Raman and infrared", "gruneisen_parameter": 1.55, "slope_cm-1_per_GPa": 4.0, "kinetic_energy_and_motion": "O 50%, Ca 40%"}, {"frequency_cm-1": 266, "symmetry": "A1", "allowed_in": "Raman", "gruneisen_parameter": 2.05, "slope_cm-1_per_GPa": 5.5, "kinetic_energy_and_motion": "Ca 53%, O 44%"}, {"frequency_cm-1": 267, "symmetry": "E", "allowed_in": "Raman and infrared", "gruneisen_parameter": 1.26, "slope_cm-1_per_GPa": 3.4, "kinetic_energy_and_motion": "Zn 35%, O 28%, Ca 28%"}, {"frequency_cm-1": 267, "symmetry": "B2", "allowed_in": "Raman and infrared", "gruneisen_parameter": 0.89, "slope_cm-1_per_GPa": 2.4, "kinetic_energy_and_motion": "O 68%, Ca 25%; bends Si₂O₇ groups"}, {"frequency_cm-1": 283, "symmetry": "B2", "allowed_in": "Raman and infrared", "gruneisen_parameter": 1.9, "slope_cm-1_per_GPa": 5.4, "kinetic_energy_and_motion": "Ca 54%, O 38%"}, {"frequency_cm-1": 306, "symmetry": "A1", "allowed_in": "Raman", "gruneisen_parameter": 0.85, "slope_cm-1_per_GPa": 2.6, "kinetic_energy_and_motion": "O 94%; bends Si₂O₇ groups"}, {"frequency_cm-1": 311, "symmetry": "E", "allowed_in": "Raman and infrared", "gruneisen_parameter": 0.8, "slope_cm-1_per_GPa": 2.5, "kinetic_energy_and_motion": "O 68%, Si 17%; bends Si₂O₇ groups"}, {"frequency_cm-1": 336, "symmetry": "E", "allowed_in": "Raman and infrared", "gruneisen_parameter": 0.93, "slope_cm-1_per_GPa": 3.1, "kinetic_energy_and_motion": "O 75%; bends Si₂O₇ groups"}, {"frequency_cm-1": 370, "symmetry": "B2", "allowed_in": "Raman and infrared", "gruneisen_parameter": 1.1, "slope_cm-1_per_GPa": 4.1, "kinetic_energy_and_motion": "O 61%, Ca 23%, Si 17%; bends Si₂O₇ groups"}, {"frequency_cm-1": 427, "symmetry": "B1", "allowed_in": "Raman", "gruneisen_parameter": 0.31, "slope_cm-1_per_GPa": 1.3, "kinetic_energy_and_motion": "O 80%, Si 18%; bends Si₂O₇ groups"}, {"frequency_cm-1": 449, "symmetry": "A2", "allowed_in": "neither Raman nor infrared", "gruneisen_parameter": 0.28, "slope_cm-1_per_GPa": 1.2, "kinetic_energy_and_motion": "O 63%, Si 33%; bends Si₂O₇ groups"}, {"frequency_cm-1": 452, "symmetry": "E", "allowed_in": "Raman and infrared", "gruneisen_parameter": 0.47, "slope_cm-1_per_GPa": 2.1, "kinetic_energy_and_motion": "O 71%, Si 27%; bends Si₂O₇ groups"}, {"frequency_cm-1": 466, "symmetry": "B1", "allowed_in": "Raman", "gruneisen_parameter": 1.5, "slope_cm-1_per_GPa": 7.0, "kinetic_energy_and_motion": "O 66%, Si 21%; bends Si₂O₇ groups"}, {"frequency_cm-1": 473, "symmetry": "B2", "allowed_in": "Raman and infrared", "gruneisen_parameter": 0.81, "slope_cm-1_per_GPa": 3.9, "kinetic_energy_and_motion": "O 92%; bends Si₂O₇ groups"}, {"frequency_cm-1": 474, "symmetry": "A1", "allowed_in": "Raman", "gruneisen_parameter": 0.68, "slope_cm-1_per_GPa": 3.2, "kinetic_energy_and_motion": "O 94%; bends Si₂O₇ groups"}, {"frequency_cm-1": 487, "symmetry": "E", "allowed_in": "Raman and infrared", "gruneisen_parameter": 0.99, "slope_cm-1_per_GPa": 4.8, "kinetic_energy_and_motion": "O 78%; bends Si₂O₇ groups"}, {"frequency_cm-1": 504, "symmetry": "A2", "allowed_in": "neither Raman nor infrared", "gruneisen_parameter": 1.21, "slope_cm-1_per_GPa": 6.1, "kinetic_energy_and_motion": "O 97%; bends Si₂O₇ groups"}, {"frequency_cm-1": 532, "symmetry": "E", "allowed_in": "Raman and infrared", "gruneisen_parameter": 0.55, "slope_cm-1_per_GPa": 2.9, "kinetic_energy_and_motion": "O 76%, Si 19%; bends Si₂O₇ groups"}, {"frequency_cm-1": 592, "symmetry": "E", "allowed_in": "Raman and infrared", "gruneisen_parameter": 0.84, "slope_cm-1_per_GPa": 5.0, "kinetic_energy_and_motion": "O 80%; bends Si₂O₇ groups"}, {"frequency_cm-1": 609, "symmetry": "B2", "allowed_in": "Raman and infrared", "gruneisen_parameter": 0.69, "slope_cm-1_per_GPa": 4.2, "kinetic_energy_and_motion": "O 79%, Si 17%; bends Si₂O₇ groups"}, {"frequency_cm-1": 613, "symmetry": "A1", "allowed_in": "Raman", "gruneisen_parameter": 0.71, "slope_cm-1_per_GPa": 4.4, "kinetic_energy_and_motion": "O 74%, Si 26%; bends Si₂O₇ groups"}, {"frequency_cm-1": 658, "symmetry": "A1", "allowed_in": "Raman", "gruneisen_parameter": 0.58, "slope_cm-1_per_GPa": 3.8, "kinetic_energy_and_motion": "Si 50%, O 49%; stretches Si–O symmetrically"}, {"frequency_cm-1": 672, "symmetry": "B2", "allowed_in": "Raman and infrared", "gruneisen_parameter": 0.6, "slope_cm-1_per_GPa": 4.0, "kinetic_energy_and_motion": "Si 52%, O 48%; stretches Si–O symmetrically"}, {"frequency_cm-1": 842, "symmetry": "E", "allowed_in": "Raman and infrared", "gruneisen_parameter": 0.46, "slope_cm-1_per_GPa": 3.9, "kinetic_energy_and_motion": "O 88%; stretches Si–O symmetrically"}, {"frequency_cm-1": 908, "symmetry": "B2", "allowed_in": "Raman and infrared", "gruneisen_parameter": 0.4, "slope_cm-1_per_GPa": 3.6, "kinetic_energy_and_motion": "O 77%, Si 23%; stretches Si–O symmetrically"}, {"frequency_cm-1": 909, "symmetry": "A1", "allowed_in": "Raman", "gruneisen_parameter": 0.39, "slope_cm-1_per_GPa": 3.6, "kinetic_energy_and_motion": "O 79%, Si 20%; stretches Si–O symmetrically"}, {"frequency_cm-1": 915, "symmetry": "E", "allowed_in": "Raman and infrared", "gruneisen_parameter": 0.49, "slope_cm-1_per_GPa": 4.5, "kinetic_energy_and_motion": "O 57%, Si 43%; stretches Si–O antisymmetrically"}, {"frequency_cm-1": 916, "symmetry": "B1", "allowed_in": "Raman", "gruneisen_parameter": 0.52, "slope_cm-1_per_GPa": 4.8, "kinetic_energy_and_motion": "O 61%, Si 39%; stretches Si–O antisymmetrically"}, {"frequency_cm-1": 981, "symmetry": "E", "allowed_in": "Raman and infrared", "gruneisen_parameter": 0.61, "slope_cm-1_per_GPa": 6.0, "kinetic_energy_and_motion": "O 68%, Si 32%; stretches Si–O antisymmetrically"}, {"frequency_cm-1": 994, "symmetry": "A2", "allowed_in": "neither Raman nor infrared", "gruneisen_parameter": 0.46, "slope_cm-1_per_GPa": 4.6, "kinetic_energy_and_motion": "O 60%, Si 40%; stretches Si–O antisymmetrically"}, {"frequency_cm-1": 1015, "symmetry": "A1", "allowed_in": "Raman", "gruneisen_parameter": 0.51, "slope_cm-1_per_GPa": 5.2, "kinetic_energy_and_motion": "O 55%, Si 45%; stretches Si–O antisymmetrically"}, {"frequency_cm-1": 1017, "symmetry": "B2", "allowed_in": "Raman and infrared", "gruneisen_parameter": 0.5, "slope_cm-1_per_GPa": 5.1, "kinetic_energy_and_motion": "O 53%, Si 47%; stretches Si–O antisymmetrically"}, {"frequency_cm-1": 1026, "symmetry": "E", "allowed_in": "Raman and infrared", "gruneisen_parameter": 0.69, "slope_cm-1_per_GPa": 7.1, "kinetic_energy_and_motion": "O 72%, Si 28%; stretches Si–O antisymmetrically"}], "bulk_modulus_GPa": 100, "percent_change_of_axes_for_1_percent_of_volume": {"a": 0.31, "c": 0.39}}, "ground_state": {"method": "r²SCAN", "program": "dft", "energy_above_hull_meV_per_atom": 8, "magnetic_order": "none"}, "notes_on_the_results": {"notes": ["Its harmonic spectrum, by frozen waves, has a mode of 24i cm⁻¹ at X, so the crystal may distort at 0 K, and all of this is for the undistorted structure."]}, "run_times": {"this_property": ["r²SCAN relaxation in a fixed cell, 5 runs (24 atoms, 128 k-points): from 12 s (1 step) to 23 s (5 steps) on 16 vCPUs (AMD EPYC), summing to 93 s.", "r²SCAN DFPT Γ-point phonons with their ground state, 3 runs (24 atoms, 45 k-points): 41 to 54 s each on 16 vCPUs (AMD EPYC), summing to 2.4 min.", "Together these used 63 vCPU-minutes."]}}